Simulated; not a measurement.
{"formula": "V12Au3Si", "space_group": "Pmmm", "property": "Bader charges", "method": {"name": "r²SCAN, with Bader's analysis of the density", "program": "our DFT code", "known_error": "In our tests on over 100 crystals, our DFT code's and VASP's mean charges of an element differed by 0.01 e in the median, and by about 0.3 e at most, in perchlorates, where our DFT code's match a calculation with all the electrons."}, "notes": ["Sites are numbered by element in the order of the structure's list, and are given only where an element's atoms differ by 0.05 e or more.", "A Bader charge is not an oxidation state: in a salt it's usually smaller, and in an alloy it also counts how the atoms share the space.", "Our own script averages the atoms' charges, and gives any maximum of the density on a bond between two like atoms of a non-metal or metalloid to those atoms.", "Electrons between the atoms, as in an electride, count as an atom's unless the density has a maximum there.", "The values leave out spin–orbit coupling.", "The remaining notes are on the crystal's structure and ground state.", "r²SCAN can give a metal moments that are too large, or that the real one lacks, and can choose the wrong order."], "caution": "The crystal's structure or ground state is in some doubt; see the notes after the results.", "structure": {"cell": {"a": 4.815, "b": 4.841, "c": 9.658}, "sites": [["V", "2i", 0.2495, 0, 0], ["V", "2j", 0.2627, 0, 0.5], ["V", "2r", 0, 0.5, 0.1243], ["V", "2r", 0, 0.5, 0.375], ["V", "4v", 0.5, 0.2541, 0.2616], ["Au", "1f", 0.5, 0.5, 0], ["Au", "2q", 0, 0, 0.2504], ["Si", "1h", 0.5, 0.5, 0.5]], "relaxed_in": "r²SCAN", "starting_structure": "a calculated one from the Alexandria database"}, "values": {"mean_charges_e": {"V": 0.63, "Au": -2.03, "Si": -1.45}, "charges_of_unlike_sites_e": {"V1": 0.68, "V2": 0.59, "V3": 0.72, "V4": 0.57, "V5": 0.61}, "mean_basin_volumes_Å3": {"V": 11.6, "Au": 22.5, "Si": 18.3}}, "ground_state": {"method": "r²SCAN", "program": "our DFT code", "energy_above_hull_meV_per_atom": 12, "magnetic_order": "antiferromagnetic"}, "notes_on_the_results": {"notes": ["The remaining notes are on the crystal's structure and ground state.", "In its magnetic order, a distortion shifts atoms by up to 0.03 Å, which is averaged out in the structure that is given."]}, "run_times": {"this_property": ["Our DFT code, r²SCAN single point with Bader charges (16 atoms, 384 k-points, spin-polarised): 6.1 min on 16 vCPUs (Intel Xeon)."]}}